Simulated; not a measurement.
{"formula": "C8H18N2NiP2S2", "space_group": "P2_1/c", "property": "electric field gradients and quadrupole couplings", "method": {"name": "r²SCAN+rVV10", "program": "our DFT code", "known_error": "In our tests on 74 crystals, 83 quadrupole couplings of various elements lay typically 10% from the measured ones, and within 25% four times in five, though small ones can be far off."}, "notes": ["The gradients are for atoms at rest. Vzz is the tensor's principal value of largest size. A coupling is the size of eQVzz/h, for the isotope's tabulated quadrupole moment Q (Stone, IAEA, INDC(NDS)-0833, 2021). A site's number counts its element's sites in the structure's order.", "The gradient at Ni is less sure than the known error says. In our repeats of gradients over 0.3 × 10²¹ V/m² that passed our other checks, our DFT code's and VASP's sizes differed by over a quarter at 17 of 48 sites of Ni and 12 of 44 of Ir, against 4% of all others.", "Our tests had no ²H, and no ¹⁴N in a molecule. Where water or a CH₃, NH₃ or NH₄ group turns, a measured coupling is an average, and can be far smaller.", "The remaining notes are on the crystal's structure and ground state.", "In a crystal of molecules, the gap in r²SCAN+rVV10 was typically 35 to 45% narrower than by G₀W₀ in our tests."], "values": {"sites": {"N": {"Vzz_1e21_V_per_m2": -0.78, "asymmetry": 0.32, "Vzz_axis": "towards a neighbouring C", "isotope": "14N", "quadrupole_coupling_size_MHz": 0.386, "highest_NQR_line_MHz": 0.32}, "H1": {"Vzz_1e21_V_per_m2": 2.82, "asymmetry": 0.01, "isotope": "2H", "quadrupole_coupling_size_MHz": 0.195, "highest_NQR_line_MHz": 0.146}, "H2": {"Vzz_1e21_V_per_m2": 2.86, "asymmetry": 0.01, "isotope": "2H", "quadrupole_coupling_size_MHz": 0.198, "highest_NQR_line_MHz": 0.149}, "H3": {"Vzz_1e21_V_per_m2": 2.83, "asymmetry": 0.01, "isotope": "2H", "quadrupole_coupling_size_MHz": 0.196, "highest_NQR_line_MHz": 0.147}, "H4": {"Vzz_1e21_V_per_m2": 2.84, "asymmetry": 0.01, "isotope": "2H", "quadrupole_coupling_size_MHz": 0.197, "highest_NQR_line_MHz": 0.148}, "H5": {"Vzz_1e21_V_per_m2": 2.77, "asymmetry": 0.01, "isotope": "2H", "quadrupole_coupling_size_MHz": 0.191, "highest_NQR_line_MHz": 0.144}, "H6": {"Vzz_1e21_V_per_m2": 2.7, "asymmetry": 0.01, "isotope": "2H", "quadrupole_coupling_size_MHz": 0.187, "highest_NQR_line_MHz": 0.141}, "H7": {"Vzz_1e21_V_per_m2": 2.79, "asymmetry": 0.02, "isotope": "2H", "quadrupole_coupling_size_MHz": 0.193, "highest_NQR_line_MHz": 0.145}, "H8": {"Vzz_1e21_V_per_m2": 2.79, "asymmetry": 0.02, "isotope": "2H", "quadrupole_coupling_size_MHz": 0.193, "highest_NQR_line_MHz": 0.145}, "H9": {"Vzz_1e21_V_per_m2": 2.77, "asymmetry": 0.02, "isotope": "2H", "quadrupole_coupling_size_MHz": 0.191, "highest_NQR_line_MHz": 0.144}, "Ni": {"Vzz_1e21_V_per_m2": -12.7, "asymmetry": 0.3, "isotope": "61Ni", "quadrupole_coupling_size_MHz": 49.8, "highest_NQR_line_MHz": 25.3}, "C1": {"Vzz_1e21_V_per_m2": 0.88, "asymmetry": 0.35}, "C2": {"Vzz_1e21_V_per_m2": 0.62, "asymmetry": 0.58}, "C3": {"Vzz_1e21_V_per_m2": -2.82, "asymmetry": 0.15}, "C4": {"Vzz_1e21_V_per_m2": 0.85, "asymmetry": 0.24}, "P": {"Vzz_1e21_V_per_m2": -6.55, "asymmetry": 0.1}, "S": {"Vzz_1e21_V_per_m2": 21.1, "asymmetry": 0.05, "isotope": "33S", "quadrupole_coupling_size_MHz": 35.5, "highest_NQR_line_MHz": 17.7}}}, "structure": {"cell": {"a": 6.24, "b": 6.858, "c": 17.321, "beta": 111.61}, "sites": [["N", "4e", 0.2027, 0.1333, 0.968], ["H", "4e", 0.0794, 0.022, 0.5681], ["H", "4e", 0.1167, 0.5449, 0.3125], ["H", "4e", 0.1187, 0.0284, 0.675], ["H", "4e", 0.1197, 0.615, 0.7085], ["H", "4e", 0.1508, 0.5977, 0.9027], ["H", "4e", 0.16, 0.1118, 0.2621], ["H", "4e", 0.4983, 0.2538, 0.7258], ["H", "4e", 0.5089, 0.2398, 0.6241], ["H", "4e", 0.4761, 0.5286, 0.3275], ["Ni", "2a", 0, 0, 0], ["C", "4e", 0.036, 0.1007, 0.6151], ["C", "4e", 0.0688, 0.0382, 0.203], ["C", "4e", 0.3408, 0.2086, 0.9465], ["C", "4e", 0.4493, 0.1745, 0.1653], ["P", "4e", 0.1385, 0.1507, 0.1206], ["S", "4e", 0.4722, 0.6868, 0.0842]], "relaxed_in": "r²SCAN+rVV10", "starting_structure": "a measured one from the Crystallography Open Database"}, "ground_state": {"method": "r²SCAN+rVV10", "program": "our DFT code", "energy_above_hull_meV_per_atom": 127, "magnetic_order": "none"}, "notes_on_the_results": {"notes": ["By Löwdin's projections, N's p orbital along the axis of Vzz holds 1.39 electrons, and the two across it 1.32 each on average. These counts move charge from anions to cations, so they compare only between sites with like neighbours, and to about 0.03 electron. In our tests an imbalance of under 0.2 electron followed the gradient poorly.", "The remaining notes are on the crystal's structure and ground state.", "Its volume ends 9% smaller than in the measured structure from which it began. The calculation leaves out thermal and zero-point expansion."]}, "run_times": {"this_property": ["Our DFT code, r²SCAN+rVV10 single point with electric field gradients (66 atoms, 60 k-points): 39 s on 16 vCPUs (Intel Xeon).", "Our DFT code, r²SCAN+rVV10 single point (66 atoms, 60 k-points): 23 s on 16 vCPUs (AMD EPYC).", "Together these used 17 vCPU-minutes."]}}